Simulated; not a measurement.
{"formula": "SrNiSi2", "space_group": "R-3m", "property": "plasma frequency and Fermi velocity", "method": {"name": "r²SCAN", "program": "The DFT code and BoltzTraP2 26.3.1", "known_error": "In our tests on 28 metals, its plasma frequencies missed the measured ones by 13% in the median and were mostly too high, most of all in the magnets Fe and FeSn, at 1.7 and 2.6 times the measured."}, "notes": ["BoltzTraP2 interpolated the bands from 290 irreducible k-points. The sums over the Fermi surface are at 300 K, without spin–orbit coupling. The plasma frequency is Drude's, unscreened. All electrons are taken to have one mean free path λ, which isn't calculated. Correlations that make electrons heavier are left out."], "values": {"plasma_frequency_eV": 4.48, "rms_fermi_velocity_1e5_m_per_s": 7.09, "resistivity_times_mean_free_path_1e-16_ohm_m2": 17.9, "lowest_plasma_frequency_eV": 3.32, "highest_plasma_frequency_eV": 4.96, "resistivity_times_mean_free_path_along_best_axis_1e-16_ohm_m2": 15.0, "resistivity_times_mean_free_path_along_worst_axis_1e-16_ohm_m2": 28.8}, "structure": {"cell": {"a": 3.909, "c": 17.166}, "sites": [["Sr", "3a", 0, 0, 0], ["Ni", "3b", 0, 0, 0.5], ["Si", "6c", 0, 0, 0.2039]], "relaxed_in": "r²SCAN", "starting_structure": "a calculated one from the Alexandria database"}, "ground_state": {"method": "r²SCAN", "program": "dft", "energy_above_hull_meV_per_atom": 0, "magnetic_order": "none"}, "notes_on_the_results": {"notes": ["The plasma frequency is 4.96 eV in the ab plane and 3.32 along c, with a root mean square of 4.48. On their own k-mesh, these sums have 0.29 states per eV and atom at the Fermi level.", "The resistivity times λ is 15.0 × 10⁻¹⁶ Ω m² in the ab plane and 28.8 along c, with a harmonic mean of 17.9."]}, "run_times": {"this_property": ["r²SCAN single point with band energies, 3 runs (4 atoms, 700 k-points): from 11 s (bands at 132 k-points) to 15 s (bands at 290 k-points) on 4 vCPUs (AMD EPYC), summing to 40 s.", "BoltzTraP2, band interpolation and Boltzmann transport, 2 runs (4 atoms, 4 bands): 16 s (132 irreducible k-points) and 19 s (290 irreducible k-points) on 4 vCPUs (AMD EPYC).", "Together these used 5.0 vCPU-minutes."]}}